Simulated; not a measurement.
{"formula": "PbSe", "space_group": "Cm", "property": "relaxed structure and formation energy", "method": {"name": "r²SCAN+rVV10", "program": "dft"}, "notes": ["A learned potential took the relaxation's first steps, and DFT finished it. No distortion of lower symmetry was looked for, except any that an order of spins or orbitals brings, so the crystal may be unstable against one.", "The values with spin–orbit coupling rest on a further run, with no atom moved. All the others leave it out. In our tests on four compounds of Pb, formation energies lay 0.12 eV per atom below measured enthalpies on average without the coupling, and 0.03 below with it.", "The hull is built from a list of measured and predicted phases of these elements, in the same method. Most of those were relaxed by a learned potential and then loosely by DFT, which in a few left the potential's cell as it was.", "Without spin–orbit coupling, which lowers free atoms of Tl, Pb, Bi and Po, the cohesive energy is too high.", "A label such as Pb1 counts that element's sites, in the structure's order.", "The formation energy is relative to fcc Pb and trigonal Se.", "Without spin–orbit coupling, the gap in r²SCAN+rVV10 of a compound of Pb, Bi or Po can be far wider than the real one, as it is in PbTe and Bi₂Te₃.", "With spin–orbit coupling a gap in r²SCAN+rVV10 is usually too narrow, so it needn't be nearer the real one than the gap without."], "values": {"formation_energy_eV_per_atom": -0.592, "energy_above_hull_meV_per_atom": 77, "cohesive_energy_eV_per_atom": 3.49, "band_gap_eV": 1.18, "gap_is_direct": false, "least_direct_gap_eV": 1.27, "density_g_per_cm3": 8.0, "volume_Å3_per_atom": 29.71, "magnetic_order": "none", "formation_energy_with_spin_orbit_eV_per_atom": -0.505, "band_gap_with_spin_orbit_eV": 0.75, "least_direct_gap_with_spin_orbit_eV": 0.8, "dimensions_of_bonding": 3, "is_polar": true, "nearest_neighbours_Å": {"Pb–Se": 2.81}, "neighbours": {"Pb1": "5 Se (1 at 2.81, 2 at 2.88 and 2 at 3.44 Å) and 1 Pb at 3.56 Å [2 more Se at 3.73 Å]", "Pb2": "5 Se (1 at 2.82, 2 at 2.93 and 2 at 3.36 Å) [2 more Se at 3.78 Å]", "Pb3": "4 Se (1 at 2.87, 2 at 2.90 and 1 at 3.16 Å) and 1 Pb at 3.56 Å [PbSe₄, with angles of 89, 93, 94 and 133°; 2 more Se at 3.76 Å]", "Se1": "4 Pb (1 at 2.82, 2 at 2.88 and 1 at 3.16 Å)", "Se2": "5 Pb (1 at 2.87, 2 at 2.93 and 2 at 3.44 Å)", "Se3": "5 Pb (1 at 2.81, 2 at 2.90 and 2 at 3.36 Å)"}, "lowest_mixture_of_other_formulas": [{"formula": "PbSe2", "space_group": "I4/mcm", "share_of_atoms": 0.75, "formation_energy_eV_per_atom": -0.416, "structure_is_from": "the Materials Project"}, {"formula": "Pb", "share_of_atoms": 0.25}], "energy_above_that_mixture_meV_per_atom": -281}, "measured": ["Measured on PbSe (halite, Fm-3m): band gap 0.26 eV (298 K).", "Measured on PbSe (phase not stated): band gap 0.26 eV (298 K, direct, at L, optical absorption).", "Measured on PbSe (phase not stated): band gap 0.27 eV (300 K, direct, at L point).", "Measured on PbSe (Fm-3m): cohesive energy 523 kJ/mol (heats of formation).", "Measured on PbSe (Fm-3m): cohesive energy 523 kJ/mol, or 2.71 eV per atom (heats of formation).", "Measured on PbSe (rock salt, Fm-3m): density 8.3 g/cm³ (300 K).", "Measured on PbSe (Fm-3m): density 8.15 g/cm³ (300 K).", "Measured on PbSe (rock salt, Fm-3m): density 8.26 g/cm³.", "Measured on PbSe (Fm-3m): formation enthalpy -102.9 kJ/mol (298 K).", "Measured on PbSe (Fm-3m): formation enthalpy -25.1 kcal/mol (298 K, hot-zone calorimetry).", "Measured on PbSe (rocksalt, Fm-3m): smallest direct gap 0.29 eV (300 K, direct).", "Measured on PbSe (rocksalt, Fm-3m): smallest direct gap 0.29 eV (300 K).", "Measured on PbSe (Fm-3m): volume 28.45 Å³/atom (120 K, diffraction).", "Measured on PbSe (Fm-3m): volume 28.67 Å³/atom (298 K, diffraction)."], "structure": {"cell": {"a": 11.742, "b": 4.222, "c": 8.009, "beta": 116.09}, "sites": [["Pb", "2a", 0, 0, 0], ["Pb", "2a", 0.1519, 0, 0.6566], ["Pb", "2a", 0.3314, 0, 0.2956], ["Se", "2a", 0.4095, 0, 0.7272], ["Se", "2a", 0.5954, 0, 0.3771], ["Se", "2a", 0.7672, 0, 0.02]], "relaxed_in": "r²SCAN+rVV10", "before_relaxation": {"source": "a calculated one from the Alexandria database", "space_group": "Cm", "cell": {"a": 12.03, "b": 4.308, "c": 8.062, "beta": 116.61}, "sites": [["Pb", "2a", 0, 0, 0], ["Pb", "2a", 0.1591, 0, 0.6564], ["Pb", "2a", 0.3367, 0, 0.294], ["Se", "2a", 0.4132, 0, 0.7259], ["Se", "2a", 0.5966, 0, 0.375], ["Se", "2a", 0.7686, 0, 0.018]]}}, "notes_on_the_results": {"notes": ["Through its 5 Se, Pb1 shares edges with 7 Pb, and corners with 4 Pb (Pb–Se–Pb 131 to 171°). Through its 5 Se, Pb2 shares edges with 6 Pb, and corners with 7 Pb (Pb–Se–Pb 91 to 171°). Through its 4 Se, Pb3 shares edges with 3 Pb, and corners with 9 Pb (Pb–Se–Pb 91 to 170°).", "The crystal lies 77 meV per atom above another structure of this formula, a measured one (COD 9011360) in space group Fm-3m. That structure has a formation energy of −0.669 eV per atom and 28.9 Å³ per atom, and is listed with 2 atoms in its primitive cell. On its own mesh of k-points, that structure's gap is 0.9 eV in r²SCAN+rVV10 (a full calculation, which looks between those k-points, may find it up to 1 eV narrower, or closed).", "No moments survive from a start with parallel spins.", "The band gap is indirect, from a point near k = (0.08, 0, −0.31) to a point near k = (0, 0.42, 0.5). The least direct gap lies at the zone-boundary point k = (1, 0, 0). Here k is in the reciprocal axes of the conventional cell."], "on_the_method": {"known_error": "On compounds with a large volume per atom in our tests, it missed measured formation enthalpies by 0.06 eV per atom and volumes by 1.7% on average. Its competing phases and elements may have used any of our builds. Put on one zero, their energies agreed within 0.13 meV per atom in nine of ten, but about one magnetic run in fifty ended in another state."}}, "run_times": {"relaxation_and_ground_state": ["The learned potential PET-MAD, first guess at the structure, which DFT may not use (6 atoms): 16 s on 4 vCPUs (AMD EPYC).", "r²SCAN+rVV10 single point, 2 runs (6 atoms): 6 s (36 k-points) and 17 s (54 k-points, spin-polarised) on 4 vCPUs (AMD EPYC).", "r²SCAN+rVV10 relaxation (6 atoms, 54 k-points, 8 steps): 25 s on 4 vCPUs (AMD EPYC).", "r²SCAN+rVV10 relaxation (6 atoms, 240 k-points, 7 steps): 16 s on 16 vCPUs (AMD EPYC).", "r²SCAN+rVV10 single point with band energies, 4 runs (6 atoms, 60 k-points): from 10 s (bands at 15 k-points) to 23 s (bands at 106 k-points) on 4 vCPUs (AMD EPYC), summing to 63 s.", "r²SCAN+rVV10+SOC single point with band energies, 2 runs (6 atoms, 36 k-points): 8 s (bands at 12 k-points) and 11 s (with a search for the band edges over many further k-points) on 16 vCPUs (AMD EPYC).", "Together these used 18 vCPU-minutes."]}}